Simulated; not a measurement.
{"formula": "TlHSeO3", "space_group": "P-1", "property": "orbital make-up of the electronic states", "method": {"name": "r²SCAN, with Löwdin's projections of the states", "program": "our DFT code", "known_error": "In our tests on 61 crystals, our DFT code and VASP agreed within 0.05 eV on a centre and 1 point on a share nine times in ten, but another choice of orbitals often changes a share by 10 to 60% of itself, and typically moves a centre by 0.1 eV, or by 0.3 for an early metal's d and 0.7 for a metal's p."}, "notes": ["Our DFT code projects the states on free atoms' orbitals, made orthogonal by Löwdin's method, and our own script averages over energy, so counts and shares are approximate.", "A shell's centre is the mean energy of the middle 80% of its filled states, over all its element's atoms, and its marks are the means around their 10% and 90% points. Its count includes its share of the bonds, so a formally empty shell has one too.", "Energies are from the valence-band top, and states are counted down to −12 eV, or −17 for Tl 6s. A shell may have gaps between its marks, so its centre is a mean and needn't be a level. Weight in a distant band can pull a mark far out, and the centre too.", "The shares of the highest filled and the lowest empty state are means over any states that are degenerate with them. Those within 0.3 eV can differ, since a flatter band nearby can outweigh that state.", "The rest of the states lies in shells that aren't named, such as most elements' outer s, or in no orbital, as between the atoms.", "These states are calculated without spin–orbit coupling, which would split Se 4p and Tl 6p.", "The remaining notes are on the crystal's structure and ground state.", "The gap in r²SCAN is typically 20 to 30% too narrow, by our tests.", "With spin–orbit coupling a gap in r²SCAN is usually too narrow, so it needn't be nearer the real one than the gap without."], "caution": "Some of these results are doubtful; see the notes after them.", "values": {"filled_shells": {"Tl 6s": {"electrons_per_atom": 1.9, "centre_eV": -2.82, "lower_mark_eV": -5.3, "upper_mark_eV": -0.5}, "Tl 6p": {"electrons_per_atom": 0.6, "centre_eV": -3.28, "lower_mark_eV": -6.5, "upper_mark_eV": -1.2}, "H 1s": {"electrons_per_atom": 0.4, "centre_eV": -7.07, "lower_mark_eV": -11.5, "upper_mark_eV": -3.2}, "Se 4p": {"electrons_per_atom": 2.2, "centre_eV": -5.02, "lower_mark_eV": -7.9, "upper_mark_eV": -1.8}, "O 2p": {"electrons_per_atom": 4.9, "centre_eV": -3.07, "lower_mark_eV": -7.0, "upper_mark_eV": -0.9}}, "shares_within_0.3_eV_of_the_valence_band_top_percent": {"O 2p": 64, "Tl 6s": 19, "Se 4p": 7, "Tl 6p": 1, "the rest": 9}, "shares_within_0.3_eV_of_the_conduction_band_bottom_percent": {"Tl 6p": 54, "Se 4p": 17, "O 2p": 12, "H 1s": 1, "the rest": 16}, "shares_of_the_highest_filled_state_percent": {"O 2p": 64, "Tl 6s": 18, "Se 4p": 6, "Tl 6p": 1, "the rest": 11}, "shares_of_the_lowest_empty_state_percent": {"Tl 6p": 56, "Se 4p": 16, "O 2p": 10, "the rest": 17}}, "structure": {"cell": {"a": 5.221, "b": 5.946, "c": 6.668, "alpha": 109.4, "beta": 107.46, "gamma": 89.96}, "sites": [["Tl", "2i", 0.1416, 0.3527, 0.274], ["H", "2i", 0.2459, 0.8999, 0.4615], ["Se", "2i", 0.4448, 0.1749, 0.826], ["O", "2i", 0.2444, 0.8625, 0.1986], ["O", "2i", 0.2577, 0.901, 0.6147], ["O", "2i", 0.3392, 0.3853, 0.716]], "relaxed_in": "r²SCAN", "starting_structure": "a calculated one from the Open Quantum Materials Database"}, "ground_state": {"method": "r²SCAN", "program": "our DFT code", "energy_above_hull_meV_per_atom": 0, "magnetic_order": "none"}, "notes_on_the_results": {"notes": ["What a shell has below the lowest energy that is counted, as in the 2s bands of N, O and F, is left out, so its count can be short. That limit may run through a band here, so the marks and centres of H 1s may depend on it."]}, "run_times": {"this_property": ["Our DFT code, r²SCAN single point with density of states (12 atoms, 5×5×5 k-mesh, 1,100-point k-mesh for the density of states): 45 s on 16 vCPUs (Intel Xeon)."]}}